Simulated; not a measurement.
{"property": "XPS core-level shifts at a defect", "host": "α-quartz SiO₂", "formula": "SiO2", "space_group": "P3_221", "defect": "Ga on a site of Si next to S on a site of O", "symbol": "Ga_Si–S_O(+1)", "charge": 1, "series": ["Core-level shifts of S in α-quartz SiO₂", "Core-level shifts of Ga in α-quartz SiO₂", "Core-level shifts of the host's atoms around a guest on a site of Si next to S on a site of O in α-quartz SiO₂"], "method": "Every value is calculated by DFT, and not measured, in the plane-wave PAW program VASP 6.6.1. The cell has 144 sites, on a lattice from r²SCAN in our DFT code, with one mean-value k-point, a cutoff of 410 eV, a finer grid for the density than usual and the PAW files Ga_d_GW, O, S_GW and Si_GW. The start is the lowest state of this charge in an earlier search of many sites, shapes and spins, in r²SCAN and HSE06. Its relaxation is in the meta-GGA r²SCAN, as a closed shell. That state's bonds, charges and core levels are used to choose at most three atoms, within 5.5 Å of the defect. On that structure, r²SCAN, the screened hybrid HSE06 and the GGA PBEsol give each one's binding energy as the difference of two total energies (ΔSCF), without and with a whole core hole. Its electron leaves the cell, the valence electrons relax, and the atoms and the other core electrons are held. The hole has no spin, and there is no spin–orbit coupling. Such an energy holds a constant of the PAW file, so only its shift is given, from a reference in the same supercell. Our own code aligns each cell with the perfect one by its far atoms' core levels, and takes out the potential of a charged defect's images, as Kumagai and Oba's point charges (Phys. Rev. B 89, 195205) in the crystal's calculated static permittivity. Bader charges are from critic2, with the smooth valence density summed in the whole density's basins, so they can differ from all-electron ones. The warm-ups start from neutral atoms' density, which in a charged cell draws a harmless warning from VASP's mixer (BRMIX).", "definitions": "A positive shift is to a higher binding energy. It's that between two peaks of one sample, with one Fermi level, in the limit of few defects. A defect that moves the Fermi level also moves all the peaks together, which isn't counted. A charged defect's own potential is counted, with no screening by free carriers or by a nearby defect of the other sign. The initial-state part is from the Kohn–Sham core level in the ground state, and the screening part is the rest, which is negative where the electrons screen the hole better than at the reference. The final state is the one that an SCF with a closed shell reached, and there are no satellites, widths or intensities. Few atoms lie beside a dilute defect, so a shift doesn't show that its peak could be seen. A small v is a vacancy.", "lab_check": "This method missed its lab check, whose mark was a mean miss of 25%. On 36 shifts of a host's atom with one or two known bonds changed, r²SCAN's mean miss was 0.63 eV, or 56% of the measured shifts' mean size (59% in HSE06 and 52% in PBEsol). Of the 34 that were measured at 0.3 eV or more, it gave 33 the right sign and 1 almost no shift, but it gave the smaller shift of Si–H in silicon the wrong sign. All are lines of O, C, Si, Ge or As, so no metal's line was checked, and none was measured at a lone defect in a bulk crystal. They are of the same bond at a surface, at an interface or in a film, where its strain, screening and charge differ. Our shift was too large in 13 of the 14 where our defect was charged (mostly O–H), and too small in 15 of the 22 where it was neutral. On 6 shifts between two forms of a guest, mostly in heavily doped or implanted samples, r²SCAN's mean miss was 2.55 eV (89%), with every sign right. Most of that miss is from two shifts in SiO₂ between forms of opposite charge, which it made about 2.5 times too large.", "known_error": "In our tests in r²SCAN, a cell about twice as large moved 35 shifts at 16 charged defects by a mean 0.02 eV (1.5% of their mean size) and at most 0.08, and 12 shifts at 6 neutral ones by a mean 0.04 eV (6%) and at most 0.15, at a deep defect in silicon. A cutoff of 600 eV with harder PAW files for the light elements moved 20 shifts by a mean 0.01 eV (0.7%). Like atoms' core levels in the perfect cells differ by up to 0.04 eV, and mostly by under 0.01, so a shift of under 0.1 eV means little. Searching 61 defects again, with three times the random moves, found a lower state at 7 of their 183 stable charges (4%).", "notes": ["In our tests on a few gas molecules, the frozen core of this PAW file for S made S 2p shifts about 6% larger than all-electron ΔSCF's in PySCF."], "lines": [{"line": "S 2p", "atom": "S1", "which": "the defect's own S", "neighbours_in_r²SCAN": "1 O at 1.65 Å, 1 Si at 2.25 Å and 1 Ga at 2.34 Å", "Bader_charge_in_r²SCAN_e": 0.03, "against": "the line of S_O(0) in the same crystal", "shift_eV": {"r²SCAN": 3.83, "HSE06": 3.94, "PBEsol": 3.68}, "agreement_between_methods": "The three methods agree on the sign. They span 0.26 eV, or 7% of their mean size.", "parts_in_r²SCAN_eV": {"initial_state": 4.14, "screening": -0.31}, "alignment_and_images_included_in_r²SCAN_eV": 0.71, "reference_sites_in_r²SCAN": [{"neighbours": "2 Si at 2.07 to 2.08 Å", "Bader_charge_e": -1.41}]}, {"line": "Ga 2p", "atom": "Ga2", "which": "the defect's own Ga", "neighbours_in_r²SCAN": "3 O at 1.75 to 2.06 Å and 1 S at 2.34 Å", "Bader_charge_in_r²SCAN_e": 1.83, "against": "the line of Ga_Si(-1) in the same crystal", "shift_eV": {"r²SCAN": 3.19, "HSE06": 3.26, "PBEsol": 3.03}, "agreement_between_methods": "The three methods agree on the sign. They span 0.23 eV, or 7% of their mean size.", "parts_in_r²SCAN_eV": {"initial_state": 3.63, "screening": -0.44}, "alignment_and_images_included_in_r²SCAN_eV": 1.53, "reference_sites_in_r²SCAN": [{"neighbours": "4 O at 1.81 to 1.82 Å", "Bader_charge_e": 2.0}]}, {"line": "O 1s", "atom": "O3", "which": "the O whose bonds the defect changes most, or one of several such, which is on or near a site of its own, 1.6 Å from the nearest part of the defect", "neighbours_in_r²SCAN": "1 S at 1.65 Å and 1 Si at 1.70 Å", "Bader_charge_in_r²SCAN_e": -1.33, "against": "the line of O in the perfect crystal", "shift_eV": {"r²SCAN": 1.63, "HSE06": 1.67, "PBEsol": 1.56}, "agreement_between_methods": "The three methods agree on the sign. They span 0.11 eV, or 7% of their mean size.", "parts_in_r²SCAN_eV": {"initial_state": 2.43, "screening": -0.8}, "alignment_and_images_included_in_r²SCAN_eV": 0.78, "reference_sites_in_r²SCAN": [{"neighbours": "2 Si at 1.61 to 1.62 Å", "Bader_charge_e": -1.63}]}], "structure_in_r²SCAN": {"shape": "One S lies 0.78 Å from a 2-fold site of O, with 1 O at 1.65 Å, 1 Si at 2.25 Å and 1 Ga at 2.34 Å. One Ga lies between the sites, with 3 O at 1.75 to 2.06 Å and 1 S at 2.34 Å. A 4-fold site of Si is empty, 1.44 Å from the S and 1.39 Å from the Ga. Those two atoms are 2.34 Å apart.", "largest_force_eV_per_Å": 0.02, "triplet_above_the_closed_shell_at_this_structure_and_k_point_eV": 3.37, "nearest_and_most_shifted_atoms": {"columns": "atom, x, y and z (Å from the defect's middle), Bader charge (e), and initial-state shift (eV; Ga 2p, O 1s, S 2p and Si 2p) from its own site in the perfect crystal, or for one of the defect's own atoms from its reference", "rows": ["S1 -0.698 -0.948 -0.289 +0.03 +4.14", "Ga2 0.777 0.871 -0.229 +1.83 +3.63", "O3 -0.985 -0.935 1.337 -1.33 +2.43", "O4 1.731 0.715 1.226 -1.46 +0.33", "O5 -0.504 2.081 -0.314 -1.44 +0.44", "O6 2.236 0.977 -1.685 -1.58 +2.60", "Si7 0.832 -2.385 -1.091 +3.13 +1.67", "O8 2.459 3.173 -0.482 -1.63 +1.10", "Si9 -2.394 -0.416 2.143 +3.25 +1.32", "O10 1.620 -1.443 -2.144 -1.62 +1.79", "Si11 3.414 2.101 -1.196 +3.25 +1.38", "Si12 -1.646 2.319 -1.427 +3.24 +0.36", "O13 -3.083 -2.895 -0.173 -1.63 +0.72", "O14 -2.521 1.019 -1.850 -1.63 +0.63", "O15 0.041 -3.513 -1.884 -1.62 +1.21", "O16 1.792 -2.895 0.066 -1.62 +1.27", "Si17 2.252 -0.171 -2.921 +3.25 +1.66"]}, "references": {"Ga_Si(-1)": "One Ga lies on a 4-fold site of Si, with 4 O at 1.81 to 1.82 Å.", "S_O(0)": "One S lies 0.62 Å from a 2-fold site of O, with 2 Si at 2.07 to 2.08 Å."}, "primitive_cell_Å": ["4.9192 0.0000 0.0000", "-2.4596 4.2602 0.0000", "0.0000 0.0000 5.4160"], "supercell_matrix": [[-2, 1, 0], [-2, -3, 0], [2, 1, 2]], "nearest_image_Å": 13}, "run_times": ["r²SCAN relaxation in VASP, with core levels and a triplet's single point, 3 runs (144 atoms): 992 to 1,478 s each on 16 vCPUs (AMD EPYC).", "r²SCAN relaxation of the perfect cell in VASP, with core levels (144 atoms): 308 s on 16 vCPUs (AMD EPYC).", "r²SCAN single point in VASP, and its Bader charges in critic2, 4 runs (144 atoms): 293 to 444 s each on 16 vCPUs (AMD EPYC, Intel Xeon).", "r²SCAN single points without a core hole and with each, in VASP, from a semilocal warm-up, 4 runs (144 atoms): 243 to 487 s each on 16 vCPUs (AMD EPYC).", "HSE06 single point without a core hole, in VASP, from a semilocal warm-up, 4 runs (144 atoms): 655 to 909 s each on 16 vCPUs (AMD EPYC, Intel Xeon).", "HSE06 single point with a core hole, in VASP, from a semilocal warm-up, 6 runs (144 atoms): 513 to 1,156 s each on 16 vCPUs (AMD EPYC, Intel Xeon).", "PBEsol single points without a core hole and with each, in VASP, from a semilocal warm-up, 4 runs (144 atoms): 153 to 438 s each on 16 vCPUs (AMD EPYC, Intel Xeon).", "PBEsol single point without a core hole, in VASP, from a semilocal warm-up (144 atoms): 79 s on 16 vCPUs (Intel Xeon)."]}